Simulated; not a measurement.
{"formula": "LiCdIn2Br5", "space_group": "Cmc2_1", "property": "Bader charges", "method": {"name": "r²SCAN+rVV10, with Bader's analysis of the density", "program": "our DFT code", "known_error": "In our tests on over 100 crystals, our DFT code's and VASP's mean charges of an element differed by 0.01 e in the median, and by about 0.3 e at most, in perchlorates, where our DFT code's match a calculation with all the electrons."}, "notes": ["Sites are numbered by element in the order of the structure's list, and are given only where an element's atoms differ by 0.05 e or more.", "A Bader charge is not an oxidation state: in a salt it's usually smaller, and in an alloy it also counts how the atoms share the space.", "Our own script averages the atoms' charges, and gives any maximum of the density on a bond between two like atoms of a non-metal or metalloid to those atoms.", "The remaining notes are on the crystal's structure and ground state.", "The gap of a halide in r²SCAN+rVV10 is typically 25 to 35% too narrow, by our tests."], "values": {"mean_charges_e": {"Li": 0.89, "Cd": 1.08, "In": 0.74, "Br": -0.69}, "charges_of_unlike_sites_e": {"Br1": -0.75, "Br2": -0.66, "Br3": -0.67, "Br4": -0.62, "Br5": -0.76}, "mean_basin_volumes_Å3": {"Li": 3.8, "Cd": 17.3, "In": 29.5, "Br": 36.5}}, "structure": {"cell": {"a": 4.147, "b": 18.536, "c": 13.666}, "sites": [["Li", "4a", 0, 0.0544, 0], ["Cd", "4a", 0, 0.294, 0.4196], ["In", "4a", 0, 0.3707, 0.1261], ["In", "4a", 0, 0.3955, 0.7624], ["Br", "4a", 0, 0.0059, 0.6602], ["Br", "4a", 0, 0.1458, 0.4375], ["Br", "4a", 0, 0.1885, 0.0582], ["Br", "4a", 0, 0.2144, 0.7837], ["Br", "4a", 0, 0.4463, 0.3987]], "relaxed_in": "r²SCAN+rVV10", "starting_structure": "a calculated one from the Alexandria database"}, "ground_state": {"method": "r²SCAN+rVV10", "program": "our DFT code", "energy_above_hull_meV_per_atom": 25, "magnetic_order": "none"}, "run_times": {"this_property": ["Our DFT code, r²SCAN+rVV10 single point with Bader charges (18 atoms, 80 k-points): 34 s on 16 vCPUs (Intel Xeon)."]}}